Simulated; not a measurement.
{"formula": "Li6Nb2O7", "space_group": "P-1", "property": "point defect", "of": {"defect": "Li vacancy", "site": ["Li", "2i", 0.2565, 0.1155, 0.1548]}, "method": {"name": "r²SCAN supercell at one k-point, searched from several starting structures in PBEsol, corrected for its size, and set against HSE06's band edges", "program": "VASP 6.6.1, with our DFT code for the band edges and the permittivity, and pydefect 0.10.1 for the correction"}, "caution": "Some of these results are doubtful; see the notes after them.", "structure": {"cell": {"a": 5.154, "b": 5.253, "c": 5.937, "alpha": 85.35, "beta": 70.21, "gamma": 76.77}, "sites": [["Li", "2i", 0.2507, 0.5789, 0.4518], ["Li", "2i", 0.2565, 0.1155, 0.1548], ["Li", "2i", 0.3135, 0.1348, 0.688], ["Nb", "2i", 0.2732, 0.6286, 0.9397], ["O", "1a", 0, 0, 0], ["O", "2i", 0.0015, 0.4837, 0.2298], ["O", "2i", 0.4698, 0.7561, 0.1458], ["O", "2i", 0.4877, 0.7522, 0.6389]], "relaxed_in": "r²SCAN", "starting_structure": "a calculated one from the Open Quantum Materials Database"}, "values": {"host_band_gap_eV": 1.29, "stable_charges": [3, 2, 1, -1], "further_charges_may_be_stable": true, "transition_levels": [{"charges": "+3/+2", "above_valence_band_eV": 0.54, "below_conduction_band_eV": 0.75}, {"charges": "+2/+1", "above_valence_band_eV": 0.61, "below_conduction_band_eV": 0.68}, {"charges": "+1/-1", "above_valence_band_eV": 0.81, "below_conduction_band_eV": 0.47}], "formation_energy_with_fermi_level_at_valence_band_top_eV": {"+3": -1.18, "+2": -0.64, "+1": -0.03, "-1": 1.6}, "formation_energy_with_fermi_level_in_mid_gap_eV": 0.61, "growth_for_these_energies": {"favours_the_defect": "most", "chemical_potentials_from_elements_at_0_K_eV": {"Li": -0.59}, "in_equilibrium_with": ["the phases into which the crystal would decompose, in its place", "solid Li₂O from the Materials Project", "solid Li₈Nb₂O₉ from the Materials Project", "solid LiNbO₂ from the Materials Project"]}, "unpaired_electrons": {"+3": 0, "+2": 1, "+1": 0, "-1": 0}}, "ground_state": {"method": "r²SCAN", "program": "our DFT code", "energy_above_hull_meV_per_atom": 66, "magnetic_order": "none"}, "notes_on_the_results": {"notes": ["By its imaginary polar vibration the perfect crystal would distort at 0 K, and these numbers are for the undistorted form.", "Charges from +3 to −1 were calculated, in a supercell of 90 atoms whose images lie 9.6 Å apart. There, at one mean-value k-point, away from Γ, VASP relaxed 17 defect structures with PBEsol, and then, with r²SCAN, the best at each charge that the defect held. A relaxation stops, often at its first step in the second functional, once it is predicted to gain under 4 meV more in the first or 8 meV in the second, and that gain is counted. One that runs out of steps may have up to 50 meV left. The size correction (after Kumagai and Oba) uses a static permittivity taken as 13 to over 200 by axis. In our DFT code's perturbation theory with r²SCAN a polar vibration is imaginary, at 50i cm⁻¹, so the crystal has no static permittivity of its own, and that vibration is taken as real and very soft. Of three sites it is on the one that is lowest at a charge of +1, by 0.25 and 0.58 eV in PBEsol. Its other charges were started only there, and on another site its levels may differ.", "Aligned by the mean electrostatic potential, HSE06's valence-band top lies 0.53 eV below r²SCAN's, and its conduction-band bottom 0.34 eV above r²SCAN's, whose gap is 0.42 eV with the supercell's settings. Unless it is said below, a deep level stays put while those edges move, so its depth changes by that edge's shift.", "The level (+1/−1) is where those two charges cross, but the charge 0 may be stable between them, since its electron might trap itself in so polar a crystal, and no distortion that would trap it was calculated. The charge of −1 may not be stable at all, since the state at a charge of 0 may lie lower.", "At a charge of +1, its 5 nearest O (at first 1.95 to 2.32 Å away) move about 0.15 Å outwards. At a charge of +2, with one unpaired electron and 74% of the atoms' spin on two Nb, its 5 nearest O (at first 1.95 to 2.32 Å away) move about 0.15 Å outwards. At a charge of +3, its 5 nearest O (at first 1.95 to 2.32 Å away) move about 0.1 Å outwards. At a charge of −1, its 5 nearest O (at first 1.95 to 2.32 Å away) move about 0.15 Å outwards.", "These energies put the crystal 66 meV per atom above its competing phases of other formulas, so it is taken as level with them, which narrows the chemical potentials' range or fixes them.", "At a charge of +2 the defect can capture an electron from the conduction-band bottom, which frees 0.68 eV. Its luminescence isn't settled, since with the atoms held the charge of +1 didn't stay on the defect, so these numbers are only for information. The atoms then move, by 2.0 amu^½ Å in mass-weighted distance, and give 0.71 eV to phonons, which is more than that, so it gives off no light. Of that relaxation, 0.15 eV is the correction for the cell's size, mostly for the ions' polarisation beyond it. The motion and its forces are only those within the cell. By the forces that set off that motion, the phonons' mean energy is 45 meV, and so the Huang–Rhys factor is 16. The two states' parabolas cross 0.00 eV up, which is the classical barrier to capture without light. Any error in HSE06's gap passes into these energies.", "These further numbers aren't settled. A state at a charge of 0 isn't counted, since a carrier might trap itself more deeply. If it is counted, then by r²SCAN's own states, at +3, +2, +1, 0 and −1, the metastable (+1/0) lies 0.43 eV below the conduction-band bottom.", "O₂ is taken as no richer than at 1000 K and 1 bar, and all else is at 0 K. With the Fermi level less than 0.39 eV above the valence-band top its energy is below zero, so it would form until it had pushed the Fermi level back. No growth is in equilibrium with so unstable a crystal. Its own atoms' chemical potentials are on average 0.07 eV higher than those that are used, and one element's may be many times that, which would shift the formation energies, but not the levels.", "The charge +2 is stable by only 0.03 eV, which is within this method's error, so it may not be stable at all.", "The remaining notes are on the crystal's structure and ground state.", "In r²SCAN, a gap as narrow as this crystal's is often half the real one, or less."], "on_the_method": {"known_error": "This sort of defect wasn't checked systematically, but donors' levels deeper than 0.1 eV were 0.4 eV from measured ones on average, and anion vacancies' 0.6 eV; formation energies were 0.5 eV off for Schottky and Frenkel pairs, nearly all in halides, and a like calculation of neutral oxygen vacancies was 0.8 eV off."}}, "run_times": {"this_property": ["Our DFT code, r²SCAN single point (15 atoms, 72 k-points): 6 s on 4 vCPUs (AMD EPYC).", "Our DFT code, HSE06 single point with band energies (15 atoms, 120 k-points, bands at 3 k-points): 2.5 min on 16 vCPUs (AMD EPYC).", "Our DFT code, r²SCAN single point with band energies (15 atoms, 144 k-points, bands at 4 k-points): 20 s on 4 vCPUs (Intel Xeon 6975P-C).", "Our DFT code, r²SCAN DFPT Γ-point phonons, permittivity and Born charges with their ground state (15 atoms, 280 k-points, further k-points of its own for the field's response): 3.1 min on 16 vCPUs (AMD EPYC).", "pydefect, finite-size charge corrections, 29 runs: 3 to 13 s each on 4 vCPUs, summing to 2.3 min.", "Its runs, timed or not, include those on the perfect crystal, and any on an element, but not those behind its hull of competing phases."]}}